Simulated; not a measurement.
{"material": "Ruddlesden–Popper Sr₃Ti₂O₇ with 4 Pb for Sr in 2 formula units, in the lowest arrangement found, stress-free", "wanted": "its permittivity, soft modes and gap, as a capacitor's dielectric", "series": ["Ruddlesden–Popper Sr₃Ti₂O₇ with 4 M for Sr in 2 formula units, in the lowest arrangement found, stress-free: M changes", "Ruddlesden–Popper Sr₃Ti₂O₇ with n times 1 Pb for Sr, in the lowest arrangement found, stress-free: the share changes"], "method": "Plane-wave PAW DFT in VASP 6.6.1 (a patched build, r10), at 0 K and without spin, in a neutral periodic cell, Sr₂Pb₄Ti₄O₁₄. It has a cutoff of 600 eV, mostly the GW potentials, a correction for Pulay stress, and 16 k-points, moved a quarter of a step off Γ. The learned potential PET-MAD relaxed all 6 distinct arrangements of the added and missing atoms. It then searched for distortions from 190 shaken starts, and PBEsol relaxed its lowest 2 minima and went on from the lowest. The arrangements had two searches, of which the second and longer favoured symmetric ones, and replaced the first only if PBEsol put it 3 meV per formula unit lower. As the cell repeats, its remaining Sr atoms form endless sheets of sites under 4 Å apart. Each functional relaxed the atoms and the lattice itself, and went on downhill wherever a vibration at Γ was unstable, alone or with a strain, whose stiffness was taken from the learned potential. So only distortions with this cell's period were tried. PBEsol then relaxed the cell again from forms in which some or all of its oppositely polarised chains of octahedra were made parallel. None ended in another form of this phase that was clearly lower. Force constants are by central differences: along all 69 directions in PBEsol, and along the soft and polar ones (16 in r²SCAN+rVV10 and 17 in the LDA) in the others, with PBEsol's between the rest. Optical permittivities and Born charges are by perturbation theory, which VASP doesn't have for meta-GGAs. So each permittivity that is labelled r²SCAN+rVV10 has that functional's structure and forces, but PBEsol's optical part and Born charges on that structure. For fields of 1 MV/cm, the atoms are relaxed at fixed strain under the field's forces on their zero-field Born charges, with the symmetry that the field leaves. Gaps are on a finer mesh through Γ. A hybrid's is for the r²SCAN+rVV10 structure, as PBEsol's gap there plus the hybrid's change from it on a coarse mesh. The dielectric-dependent hybrid is PBE0 with its share of exact exchange set to 1 over PBEsol's mean optical permittivity there.", "definitions": "Permittivities are relative and at fixed strain, for one domain with classical ions at 0 K, and have no part from moving walls, hopping defects or carriers. a, b and c are the conventional axes of the ideal Ruddlesden–Popper structure, as this cell deforms them. Where it shears them, values along a, b and c are along the three perpendicular directions that lie nearest to them. A mean is a third of the trace. A numerical range is for every force constant being 0.1 eV/Å² stiffer or softer, and a permittivity is given as over a value where a direction that carries a dipole is too flat to resolve. The permittivity between two fields is the change in electric displacement over the change in field, each applied to the relaxed cell. An axis's soft mode is the lowest transverse vibration that gives at least a tenth of the ions' permittivity along it, or else the one that gives most. Where several give about a tenth, a slight change in the forces can change which that is. A negative frequency is an imaginary one. A polar distortion is one that allows a polarisation which the ions on their ideal sites wouldn't, and may be only a dopant's off-centring. Shifts are from the nearest ideal sites, less the anions' mean shift. Their polarisation has no part from the electrons, and includes that of the atoms that move around a dopant or vacancy, which isn't ferroelectricity. Space groups hold within 0.012 Å, and coordinations are Hoppe's effective ones. A cell's framework is the bonds of the cations on Ti's sites, up to 1.3 times each one's mean length. The cell counts as its phase while it keeps most of the ideal framework's bonds, gains few others, and keeps roughly its shape, so it may be tilted, distorted, or rebuilt around a dopant.", "known_errors": ["Against measurements, where the first method is judged by marks that were set beforehand. In these checks alone, a cell with any polar distortion counts as having a 1/ε of 0, since none of the measured crystals is ferroelectric.", "1/ε of titanates and KTaO₃ at room temperature, in r²SCAN+rVV10, PBEsol and the LDA: 5 values are off by a mean 46%, 61% and 32%, or with signs −43%, −61% and −12% (mark 20%). That misses. Scored again afterwards, with each polar cell's own permittivity: 5 values are off by a mean 36%, 42% and 32%, or with signs −33%, −41% and −12%.", "1/ε of rutile, titanates and BaZrO₃ under 50 K, in r²SCAN+rVV10, PBEsol and the LDA: 6 values are off by a mean 32%, 49% and 31%, or with signs −27%, −49% and −2.7% (mark 20%). That misses.", "1/ε between undoped oxides or their axes, in r²SCAN+rVV10, PBEsol and the LDA: 20 changes are off by 23%, 24% and 26% of their mean size (mark 50%); the sign is right in 20, 20 and 20 of 20 (mark 80%). That passes. Scored again afterwards, with each polar cell's own permittivity: 20 changes are off by 24%, 26% and 26% of their mean size; the sign is right in 20, 19 and 20 of 20.", "1/ε with doping or alloying, in rutile, perovskites and MgO, where Al in rutile has only a sign, in r²SCAN+rVV10, PBEsol and the LDA: 7 changes are off by 132%, 122% and 136% of their mean size (mark 50%); the sign is right in 8, 5 and 7 of 10 (mark 80%). That misses. Scored again afterwards, with each polar cell's own permittivity: 7 changes are off by 62%, 72% and 63% of their mean size; the sign is right in 8, 6 and 7 of 10.", "Whether a crystal, alloy or strained film is ferroelectric when cold, in r²SCAN+rVV10, PBEsol and the LDA: it's right in 17, 15 and 17 of 19 (mark 80%). That passes.", "SrTiO₃'s permittivity between ±1 MV/cm at room temperature, from a fit that is probably extrapolated, and which of two directions in rutile a field lowers more, in r²SCAN+rVV10, PBEsol and the LDA: 1 value is off by 39%, 54% and 17%, or with signs 39%, 54% and 17% (mark 30%); the sign is right in 1, 1 and 1 of 1 (mark 100%). That misses.", "Undoped oxides' soft modes at room temperature, in r²SCAN+rVV10, PBEsol and the LDA: 11 values are off by a mean 17%, 27% and 15%, or with signs −14%, −27% and −9% (mark 15%). That misses.", "Undoped oxides' lattice constants at room temperature, in r²SCAN+rVV10, PBEsol and the LDA: 12 values are off by a mean 0.2%, 0.3% and 1.2%, or with signs −0.2%, −0.3% and −1.2% (mark 0.5%). That passes.", "Undoped oxides' optical permittivity, which for the first method is PBEsol's on its structure, in r²SCAN+rVV10, PBEsol and the LDA: 7 values are off by a mean 15%, 16% and 15%, or with signs 15%, 16% and 15% (mark 10%). That misses.", "Undoped oxides' gaps, mostly optical ones, in HSE06, the dielectric-dependent hybrid, r²SCAN+rVV10, PBEsol and the LDA: 18 values are off by a mean 8%, 6%, 29%, 42% and 40%, or with signs −2.6%, 3.0%, −29%, −42% and −40% (mark 10%); 11 changes are off by 38%, 20%, 38%, 48% and 43% of their mean size (mark 50%); the sign is right in 10, 11, 10, 9 and 10 of 11 (mark 80%). That passes.", "A ferroelectric cell's permittivity is that of one frozen domain. So a dopant or strain that makes it more polar can lower it here, and yet raise it at room temperature, by bringing the Curie point nearer. No such permittivity has a check against measurements.", "A finer k-mesh moved a soft mode's force constant by up to 0.1 eV/Å² in rutile, anatase and SrTiO₃, which is about 3% of a permittivity of 100, and 30% of one of 1,000. Equivalent axes can differ by as much. Four cases were repeated whole on finer meshes, which moved their gaps by under 1%.", "In the first 63 repeats in Quantum ESPRESSO, with other potentials, PBEsol's 1/ε differed by a median 3%. Soft crystals differed more: KTaO₃'s permittivity was about 330 here and 2,500 there, and BaO's 109 and 75.", "A doped cell is one arrangement, and not an average over them. So the arrangement, and the cell's shape, can decide the sign of a change, and of a trend with the share.", "The learned potential slightly favours polar forms. Of the first 135 cells that were searched again from another seed, two ended lower, by 1 and 4 meV per formula unit. "], "doubts": ["Some of these results are doubtful; see the notes after them."], "static_permittivity_along_a_b_c": {"r²SCAN+rVV10": [25.3, 73.1, 69.5], "PBEsol": [28.6, 86.1, 99.0], "LDA": [30.7, 83.8, 106]}, "mean_static_permittivity": {"r²SCAN+rVV10": 56.0, "PBEsol": 71.2, "LDA": 73.4}, "optical_permittivity_along_a_b_c": {"PBEsol on the r²SCAN+rVV10 structure": [6.37, 7.0, 6.81], "PBEsol": [6.41, 7.02, 6.84], "LDA": [6.62, 7.18, 6.97]}, "along c (the most polarisable axis in PBEsol)": {"static_permittivity's_numerical_range": {"r²SCAN+rVV10": [66.8, 72.5], "PBEsol": [87.0, 124], "LDA": [90.4, 141]}, "permittivity_between_fields_of_±1_MV_per_cm": {"r²SCAN+rVV10": 69.0, "PBEsol": 97.2, "LDA": 99.7}, "polarisation_gained_in_each_field_uC_per_cm2": {"r²SCAN+rVV10": [6.02, 6.02], "PBEsol": [8.52, 8.52], "LDA": [8.74, 8.74]}, "energy_stored_in_each_field_J_per_cm3": {"r²SCAN+rVV10": [3.0, 3.0], "PBEsol": [4.19, 4.19], "LDA": [4.23, 4.23]}}, "soft_mode_along_a_b_c_per_cm": {"r²SCAN+rVV10": [111, 136, 77], "PBEsol": [103, 125, 52], "LDA": [115, 131, 51]}, "its_share_of_the_ions'_permittivity": {"r²SCAN+rVV10": [0.18, 0.5, 0.34], "PBEsol": [0.11, 0.53, 0.4], "LDA": [0.1, 0.55, 0.5]}, "the_cell's_lowest_and_highest_optical_vibration_per_cm": {"PBEsol": [39, 805]}, "gap_eV": {"r²SCAN+rVV10": 2.6, "PBEsol": 2.22, "LDA": 2.12, "HSE06": 3.61, "dielectric-dependent hybrid": 3.49}, "dielectric-dependent_hybrid's_share_of_exact_exchange": 0.149, "space_group": {"r²SCAN+rVV10": "C2/m", "PBEsol": "P-1", "LDA": "P-1"}, "a_b_c_A": {"r²SCAN+rVV10": [4.046, 3.886, 20.395], "PBEsol": [4.033, 3.876, 20.422], "LDA": [3.962, 3.848, 20.224]}, "angles_deg": {"r²SCAN+rVV10": [90.0, 96.5, 90.0], "PBEsol": [90.0, 96.1, 90.0], "LDA": [90.0, 96.1, 90.0]}, "volume_per_formula_unit_A3": {"r²SCAN+rVV10": 159.29, "PBEsol": 158.74, "LDA": 153.32}, "mean_polar_shift_of_Ti_along_a_b_c_A": {"r²SCAN+rVV10": [0.0, 0.0, 0.0], "PBEsol": [0.0, 0.0, 0.0], "LDA": [0.0, 0.0, 0.0]}, "mean_angle_at_the_anions_that_join_octahedra_deg": {"r²SCAN+rVV10": 172.5, "PBEsol": 170.8, "LDA": 171.2}, "saddles_that_it_left": {"PBEsol": ["C2/m, with a vibration of 25i per cm, for a gain of 0.53 meV per formula unit"]}, "what_explains_them_in_r²SCAN+rVV10": {"by_element": {"Pb": {"mean_bond_A": 2.471, "shortest_bond_A": 2.379, "coordination": 5.0, "largest_shift_A": 0.17, "mean_PBEsol_born_charge_along_a_b_c_e": [2.94, 3.74, 3.36]}, "Sr": {"mean_bond_A": 2.757, "shortest_bond_A": 2.699, "coordination": 11.8, "largest_shift_A": 0.0, "mean_PBEsol_born_charge_along_a_b_c_e": [2.61, 2.61, 2.96]}, "Ti": {"mean_bond_A": 1.929, "shortest_bond_A": 1.802, "coordination": 5.3, "largest_shift_A": 0.08, "mean_PBEsol_born_charge_along_a_b_c_e": [5.54, 6.42, 6.43]}, "O": {"largest_shift_A": 0.63, "mean_PBEsol_born_charge_along_a_b_c_e": [-2.79, -3.27, -3.22]}}, "framework's_bonds": {"ideal": 24, "lost": 0, "new": 0}, "valence_edge": {"over_the_mean_potential_at_the_oxygen_cores_eV": 122.63, "elements'_shares": {"O": 0.76, "Pb": 0.22}}, "conduction_edge": {"over_the_mean_potential_at_the_oxygen_cores_eV": 125.23, "elements'_shares": {"Ti": 0.92, "O": 0.06}}}, "changes": {"from": "Ruddlesden–Popper Sr₃Ti₂O₇, stress-free", "1000 over the mean static permittivity": {"r²SCAN+rVV10": 8.0, "PBEsol": 6.8, "LDA": 2.4, "methods_agree_on_the_sign": "yes"}, "the permittivity between fields of ±1 MV/cm along the most polarisable axis": {"r²SCAN+rVV10": -44.0, "PBEsol": -38.8, "LDA": -6.3, "methods_agree_on_the_sign": "yes"}, "the gap, in eV": {"r²SCAN+rVV10": 0.25, "PBEsol": 0.3, "LDA": 0.21, "HSE06": 0.14, "dielectric-dependent hybrid": -0.12, "methods_agree_on_the_sign": "no"}}, "r²SCAN+rVV10_structure": {"cell_A": [[4.039, 3.886, -0.225], [4.039, -3.886, -0.225], [-1.437, -1.943, -10.068]], "fractional_positions": {"Pb": "0.1945 0.5026 0.3838; 0.6945 0.0026 0.3838; 0.3055 0.9974 0.6162; 0.8055 0.4974 0.6162", "Sr": "0.0000 0.5000 0.0000; 0.5000 0.0000 0.0000", "Ti": "0.4139 0.5094 0.8091; 0.0861 0.9906 0.1909; 0.9139 0.0094 0.8091; 0.5861 0.4906 0.1909", "O": "0.1936 0.2860 0.8153; 0.1960 0.7914 0.8094; 0.3860 0.5776 0.6170; 0.3064 0.2140 0.1847; 0.6960 0.2914 0.8094; 0.1140 0.9224 0.3830; 0.8860 0.0776 0.6170; 0.0000 0.0000 0.0000; 0.3040 0.7086 0.1906; 0.6936 0.7860 0.8153; 0.8064 0.7140 0.1847; 0.8040 0.2086 0.1906; 0.6140 0.4224 0.3830; 0.5000 0.5000 0.0000"}}, "notes_on_the_results": {"doubts": ["In the LDA a vibration that carries a dipole is so soft that the static permittivity along c (the most polarisable axis in PBEsol) is uncertain by more than 20%.", "The functionals end in different space groups, which adds to their differences."]}, "run_times": ["a search with the learned potential PET-MAD (24 atoms): 141 s on 16 vCPUs (AMD EPYC).", "a search with the learned potential PET-MAD (24 atoms): 430 s on 32 vCPUs (AMD EPYC).", "PBEsol relaxation in VASP, 8 runs (24 atoms): 330 to 1,250 s each on 16 vCPUs (AMD EPYC, Intel Xeon).", "PBEsol forces on displaced atoms in VASP, 11 runs (24 atoms): 962 to 1,868 s each on 16 vCPUs (AMD EPYC, Intel Xeon).", "r²SCAN+rVV10 relaxation in VASP (24 atoms): 1,284 s on 16 vCPUs (Intel Xeon).", "PBEsol permittivity and Born charges by perturbation theory in VASP, 2 runs (24 atoms): 1,978 to 2,137 s each on 16 vCPUs (AMD EPYC).", "r²SCAN+rVV10 forces on displaced atoms in VASP, 5 runs (24 atoms): 533 to 1,306 s each on 16 vCPUs (AMD EPYC, Intel Xeon).", "r²SCAN+rVV10 relaxation under constant forces in VASP (24 atoms): 1,371 s on 16 vCPUs (AMD EPYC).", "PBEsol relaxation under constant forces in VASP (24 atoms): 783 s on 16 vCPUs (AMD EPYC).", "LDA relaxation in VASP (24 atoms): 507 s on 16 vCPUs (Intel Xeon).", "LDA forces on displaced atoms in VASP, 4 runs (24 atoms): 328 to 1,066 s each on 16 vCPUs (AMD EPYC).", "LDA permittivity and Born charges by perturbation theory in VASP (24 atoms): 2,010 s on 16 vCPUs (AMD EPYC).", "LDA relaxation under constant forces in VASP (24 atoms): 555 s on 16 vCPUs (AMD EPYC).", "r²SCAN+rVV10 levels on a fine mesh in VASP (24 atoms): 353 s on 16 vCPUs (AMD EPYC).", "PBEsol levels on a fine mesh in VASP, 2 runs (24 atoms): 182 to 245 s each on 16 vCPUs (AMD EPYC, Intel Xeon).", "LDA levels on a fine mesh in VASP (24 atoms): 236 s on 16 vCPUs (AMD EPYC).", "HSE06 single point in VASP (24 atoms): 1,032 s on 32 vCPUs (AMD EPYC).", "dielectric-dependent hybrid single point in VASP (24 atoms): 936 s on 32 vCPUs (AMD EPYC)."]}